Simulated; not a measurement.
{"fragment": "AlH(CH3)Cl", "formula": "AlCH4Cl", "face": "Al₃Ti(110)", "about": "Part of a network of reactions for the thermal atomic layer deposition of Al3Ti on itself. The slab was cut from the crystal at rev-vdW-DF2's lattice (a = 3.833, c = 8.610 Å), and is 8.1 Å thick, with its lowest 57% of atoms held and Al outermost. In rev-vdW-DF2 it had the lowest surface energy of 23 endings of 9 low-index faces that aren't polar, each in its smallest cell, at chemical potentials midway between those of the film's equilibria with its two neighbouring solids. In rev-vdW-DF2's tests of this slab with Cl, CO and an adatom, a finer k-mesh than the energies' moved an energy of adsorption by up to 0.03 eV (1.9%), a wider cell (where the site was the same) by 0.007 eV (0.5%), and more held layers by 0.07 eV (4.5%), where the percentages are of those energies' mean size.", "method": "Plane-wave PAW DFT. rev-vdW-DF2 made the structures and vibrations, from starts that learned potentials proposed, and r²SCAN+rVV10, optB88-vdW and RPBE are single points on those structures. optB88-vdW is close kin to rev-vdW-DF2, so their agreement shows little, and RPBE has no dispersion, so it binds large fragments too weakly. A star marks what is adsorbed. Each fragment is alone in its cell on a clean face, where a film that grows is crowded and rough. Energies are electronic, with no zero-point energy unless they say so. The slab is Al66Ti18, with its lowest 48 atoms held, in a cell of 1.40 nm² by 25 Å, with a dipole correction. Its k-mesh is 2×2 shifted for structures and 3×3 shifted for energies, which are extrapolated from a Gaussian smearing of 0.2 eV. Each energy had a search for lower electronic states. rev-vdW-DF2's also tested for a magnet, and the other methods have spin only where it found one. Free molecules and solids were relaxed in rev-vdW-DF2 too, in cells and meshes of their own, and each method has one cutoff for them and the slab. Atoms count as bonded within 1.22 times the sum of their covalent radii plus 0.1 Å, and hollows of different stacking aren't told apart. Wavenumbers are with the slab held still, so by the reduced mass the stretch of a bond to one of its atoms is too low, by up to about half where that atom is much the lighter.", "search": "The learned potential PET-MAD relaxed 48 starts, which were made by docking it at random sites. It then tried 32 changes to the lowest. Another learned potential relaxed 96 more starts. DFT relaxed 5 of the proposed structures.", "known_errors": ["Against 9 binding energies of H, O and small molecules on Ru, Rh and Ir, derived from measurements, the mean absolute error was 0.33 eV (29% of the mean size) in rev-vdW-DF2, 0.49 (43%) in r²SCAN+rVV10, 0.33 (29%) in optB88-vdW and 0.29 (25%) in RPBE. In rev-vdW-DF2, all of them were too strong. RPBE's error is mostly that of NH₃ and two alkanes, which it binds too weakly or not at all. In rev-vdW-DF2, 7 differences between them of over 0.2 eV (0.61 on average) were 25% off, and 100% had the right sign. So rev-vdW-DF2 missed our pass mark (0.2 eV and 25%, with differences under 50% off and 85% right in sign). Trends between faces are barely tested. No measured case had a halogen, a precursor or a large ligand, or was on Mo or a compound.", "In all 26 whole reactions that were checked against tabulated enthalpies (of metal halides, carbonyls and RuO₄), all four methods put the way from the gaseous precursor to the film too far uphill, by a mean 1.6 to 1.9 eV a molecule (47% to 57% of the mean size). Their spread doesn't show this error, and how it's shared among the steps is unknown.", "A random 75 early fragments were searched again, about three times as hard and from another seed. In rev-vdW-DF2 that found a state over 0.1 eV lower (3% of a mean formation energy) in 6 of them, by at most 0.8 eV. The larger ones among them had had about 50 to 65 starts on PET-MAD, where later ones have 112."], "first_starts_that_became_something_else_on_PET-MAD": {"Al(CH3)Cl* + H*": 2, "AlH(CH3)* + Cl*": 1}, "adsorption_energy_eV": {"reaction": "AlH(CH3)Cl(g) → AlH(CH3)Cl*", "rev-vdW-DF2": -1.79, "r²SCAN+rVV10": -1.97, "optB88-vdW": -1.75, "RPBE": -1.13, "range": "0.84 eV, 51% of their mean size (0.22 eV without RPBE)", "signs": "agree"}, "formation_energy_eV": {"reaction": "Al(solid) + CH4(g) + HCl(g) → AlH(CH3)Cl* + 0.5 H2(g)", "rev-vdW-DF2": -1.82, "r²SCAN+rVV10": -1.92, "optB88-vdW": -1.99, "RPBE": -1.12, "range": "0.87 eV, 51% of their mean size (0.17 eV without RPBE)", "signs": "agree"}, "desorption": {"about": "Whole, by detailed balance with an ideal gas, assuming that every collision sticks with no barrier, on 15 sites a nm². It may react sooner. The adsorbate's atoms vibrate harmonically on a rigid slab, with imaginary modes and those under 50 cm⁻¹ raised to that, which understates the entropy of what is loosely bound.", "°C": [200, 300, 400], "rev-vdW-DF2_zero_point_change_on_adsorbing_eV": 0.02, "free_energy_of_adsorption_at_10_Pa_eV": {"rev-vdW-DF2": [-0.45, -0.18, 0.08], "r²SCAN+rVV10": [-0.63, -0.37, -0.1], "optB88-vdW": [-0.42, -0.15, 0.12], "RPBE": [0.2, 0.47, 0.74]}, "log10_rate_constant_per_s": {"rev-vdW-DF2": [-0.9, 2.3, 4.5], "r²SCAN+rVV10": [-2.8, 0.7, 3.1], "optB88-vdW": [-0.5, 2.6, 4.8], "RPBE": [6.1, 8.1, 9.4], "range": [8.9, 7.4, 6.3], "range_without_RPBE": [2.3, 1.9, 1.7]}}, "in_rev-vdW-DF2": {"bonded": "Al to 4 Al and 1 Ti; Cl to 1 Al; H to 1 Al", "bonds_to_the_slab_Å": {"Al1–Al(s)": [2.7, 2.93, 2.98, 3.14], "Al1–Ti(s)": [2.79], "Cl6–Al(s)": [2.38], "H7–Al(s)": [1.74]}, "own_bonds_Å": {"Al1–C2": 1.98, "C2–H3": 1.1, "C2–H4": 1.1, "C2–H5": 1.1, "Al1–Cl6": 2.39, "Al1–H7": 1.83}, "bader_charge_e": -1.02, "bader_charges_e": {"Al1": 1.42, "C2": -0.7, "H3": -0.01, "H4": -0.01, "H5": 0.01, "Cl6": -0.88, "H7": -0.85}, "work_function_eV": {"clean": 4.3, "with_it": 4.52}, "d_band_centre_of_the_bonded_atoms_when_clean_eV": 1.23, "largest_move_of_a_slab_atom_Å": 0.15, "wavenumbers_cm-1": "60 71 89 95 134 162 196 202 288 543 600 638 641 1026 1171 1320 1390 1394 2917 2989 3003", "poses_and_their_eV_above_it_on_the_structures_mesh": [["Al to 4 Al and 1 Ti; Cl to 1 Al; H to 1 Al", 0.0], ["Al to 3 Al and 1 Ti; Cl to 1 Al; H to 1 Al", 0.04], ["Al to 3 Al and 1 Ti; Cl to 1 Al; H to 1 Al", 0.05]], "structure_Å": "Al1 0.00 0.00 1.49; C2 -1.28 0.32 2.96; H3 -1.62 1.37 3.00; H4 -2.18 -0.32 2.85; H5 -0.82 0.09 3.93; Cl6 1.37 -1.73 2.41; H7 1.20 1.36 1.77; Ti(s) -0.13 -0.19 -1.30; Al(s) -1.48 -2.31 -0.05; Al(s) 1.29 1.96 0.15; Al(s) 1.28 -2.31 0.11; Al(s) -1.49 1.97 -0.08"}, "doubts": ["Some of these results are doubtful; see the notes after them."], "notes_on_the_results": {"doubts": ["In DFT 1 of its 5 starts didn't stay whole, and the lowest of those became Al(CH3)Cl* + H*, so this minimum may be a high and short-lived one, whose energy is no guide to how strongly the face binds it."]}, "run_times": ["a search for a fragment's poses with the learned potential PET-MAD (91 atoms): 278 s on 16 vCPUs (AMD EPYC).", "relaxations with a learned potential, and not DFT (91 atoms): 17 s on one shared H100.", "rev-vdW-DF2 relaxation of a slab, 6 runs (84 to 91 atoms): 22 to 293 s each on 16 vCPUs (AMD EPYC, Intel Xeon).", "rev-vdW-DF2 single point on a slab, with a search for lower electronic states, 4 runs (84 to 91 atoms): 16 to 778 s each on 16 vCPUs (AMD EPYC, Intel Xeon).", "r²SCAN+rVV10 single point on a slab, with a search for lower electronic states, 2 runs (84 to 91 atoms): 87 to 138 s each on 16 vCPUs (AMD EPYC).", "optB88-vdW single point on a slab, with a search for lower electronic states, 2 runs (84 to 91 atoms): 23 to 63 s each on 16 vCPUs (AMD EPYC, Intel Xeon).", "RPBE single point on a slab, with a search for lower electronic states, 2 runs (84 to 91 atoms): 21 to 116 s each on 16 vCPUs (AMD EPYC, Intel Xeon).", "rev-vdW-DF2 force constants of an adsorbate by finite differences in the DFT code, 2 runs (91 atoms): 277 to 441 s each on 16 vCPUs (AMD EPYC, Intel Xeon)."]}